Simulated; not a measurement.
{"formula": "Sc2FeRh", "space_group": "P4/mmm", "property": "Bader charges", "method": {"name": "r²SCAN, with Bader's analysis of the density", "program": "our DFT code", "known_error": "In our tests on over 100 crystals, our DFT code's and VASP's mean charges of an element differed by 0.01 e in the median, and by about 0.3 e at most, in perchlorates, where our DFT code's match a calculation with all the electrons."}, "notes": ["A Bader charge is not an oxidation state: in a salt it's usually smaller, and in an alloy it also counts how the atoms share the space.", "Our own script averages the atoms' charges, and gives any maximum of the density on a bond between two like atoms of a non-metal or metalloid to those atoms.", "Electrons between the atoms, as in an electride, count as an atom's unless the density has a maximum there.", "The remaining notes are on the crystal's structure and ground state.", "r²SCAN puts the magnetic metals Cr, Fe and Co too low in energy beside many of their compounds, so one that has been made can seem unstable, most of all where that element is among its competing phases.", "r²SCAN can give a metal moments that are too large, or that the real one lacks, and can choose the wrong order."], "structure": {"cell": {"a": 3.165, "c": 6.682}, "sites": [["Sc", "2g", 0, 0, 0.2552], ["Fe", "1c", 0.5, 0.5, 0], ["Rh", "1d", 0.5, 0.5, 0.5]], "relaxed_in": "r²SCAN", "starting_structure": "a calculated one from the Alexandria database"}, "values": {"mean_charges_e": {"Sc": 1.46, "Fe": -1.24, "Rh": -1.68}, "mean_basin_volumes_Å3": {"Sc": 10.8, "Fe": 21.7, "Rh": 23.6}}, "ground_state": {"method": "r²SCAN", "program": "our DFT code", "energy_above_hull_meV_per_atom": 123, "magnetic_order": "ferromagnetic"}, "run_times": {"this_property": ["Our DFT code, r²SCAN single point with Bader charges (4 atoms, 3,150 k-points, spin-polarised): 84 s on 4 vCPUs (Intel Xeon)."]}}